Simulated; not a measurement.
{"formula": "CaCu2AgAs2", "space_group": "P-3m1", "property": "plasma frequency and Fermi velocity", "method": {"name": "r²SCAN", "program": "The DFT code and BoltzTraP2 26.3.1", "known_error": "In our tests on 28 metals, its plasma frequencies missed the measured ones by 13% in the median and were mostly too high, most of all in the magnets Fe and FeSn, at 1.7 and 2.6 times the measured."}, "notes": ["BoltzTraP2 interpolated the bands from 1598 irreducible k-points. The sums over the Fermi surface are at 300 K, without spin–orbit coupling. The plasma frequency is Drude's, unscreened. All electrons are taken to have one mean free path λ, which isn't calculated. Correlations that make electrons heavier are left out."], "values": {"plasma_frequency_eV": 3.46, "rms_fermi_velocity_1e5_m_per_s": 4.12, "resistivity_times_mean_free_path_1e-16_ohm_m2": 19.0, "lowest_plasma_frequency_eV": 2.06, "highest_plasma_frequency_eV": 3.98, "resistivity_times_mean_free_path_along_best_axis_1e-16_ohm_m2": 15.4, "resistivity_times_mean_free_path_along_worst_axis_1e-16_ohm_m2": 36.4}, "structure": {"cell": {"a": 4.08, "c": 7.569}, "sites": [["Ca", "1a", 0, 0, 0], ["Cu", "2d", "1/3", "2/3", 0.3103], ["Ag", "1b", 0, 0, 0.5], ["As", "2d", "1/3", "2/3", 0.7474]], "relaxed_in": "r²SCAN", "starting_structure": "a calculated one from the Alexandria database"}, "ground_state": {"method": "r²SCAN", "program": "dft", "energy_above_hull_meV_per_atom": 70, "magnetic_order": "none"}, "notes_on_the_results": {"notes": ["The plasma frequency is 3.98 eV in the ab plane and 2.06 along c, with a root mean square of 3.46. On their own k-mesh, these sums have 0.49 states per eV and atom at the Fermi level.", "The resistivity times λ is 15.4 × 10⁻¹⁶ Ω m² in the ab plane and 36.4 along c, with a harmonic mean of 19.0."]}, "run_times": {"this_property": ["r²SCAN single point with band energies, 2 runs (6 atoms, 450 k-points): 8 s (bands at 98 k-points) and 12 s (bands at 234 k-points) on 4 vCPUs (AMD EPYC).", "r²SCAN single point with band energies, 5 runs (6 atoms, 450 k-points): from 6 s (bands at 320 k-points) to 17 s (bands at 1,598 k-points) on 16 vCPUs, summing to 58 s.", "BoltzTraP2, band interpolation and Boltzmann transport, 4 runs (6 atoms, 5 bands): from 4 s (234 irreducible k-points) to 22 s (1,598 irreducible k-points) on 4 vCPUs (AMD EPYC), summing to 37 s.", "Together these used 19 vCPU-minutes."]}}